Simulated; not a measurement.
{"series": "Monolayers of α-In₂Se₃'s type, with Se–Al–X–Al–Se from the bottom", "what_changes": "the element X", "about": "These values are gathered from the members' own records, and the series may have further members that aren't given here. A pair of members is compared in the methods that have both. The methods disagree on it if two put it in opposite orders, each by more than any stated margin, and it's otherwise too close to tell if one is within that margin. Signs are counted likewise. A percentage is null where the mean size is within the margin. Agreement between methods doesn't show that they're right.", "quantities": [{"quantity": "the size of the polarisation, in pC/m", "methods_and_checks": ["Plane-wave PAW DFT in VASP, for free-standing layers with static nuclei, each in its method's own structure. Any values in HSE06 or the RPA are instead single points on the r²SCAN+rVV10 structures. Each layer's type of structure is assumed, and it may never have been made in that form. The cell is hexagonal, with 5 atoms. In the polar form the planes are stacked as AbBcA from the bottom, so that the lower metal is fourfold and the upper one sixfold, and reversal swaps those. The polar shift is the middle anion's height over the metals' mean. A metal counts as sixfold if its second distance to that anion is under 1.38 times its first, unless both metals' are over 1.3 times and they have slid over 0.3 of the lattice constant from the stacking AbCaB. The barrier is the top of the path over the polar form, with that form's lattice held. Polarisations, energies and gaps weren't checked against measurements. r²SCAN+rVV10's polar displacements are 21% off those measured in bulk crystals."], "members": [{"member": "Al₂SSe₂ (Se–Al–S–Al–Se from the bottom)", "r²SCAN+rVV10": 18.43, "r²SCAN": 18.27, "PBEsol": 17.17, "LDA": 17.44, "HSE06": 18.58}, {"member": "Al₂Se₂Te (Se–Al–Te–Al–Se from the bottom)", "note": "In r²SCAN+rVV10, r²SCAN, PBEsol and LDA another form lies lower. In PBEsol and LDA its path has a deeper well, and so a climb that is greater than the barrier. In r²SCAN+rVV10, r²SCAN, PBEsol and LDA its energies are single points with 18×18 k-points, which is finer than in most cases. Its own record lists a doubt.", "r²SCAN+rVV10": 15.14, "r²SCAN": 15.12, "PBEsol": 13.61, "LDA": 13.77, "HSE06": 15.21}, {"member": "Al₂Se₃", "note": "In PBEsol and LDA another form lies lower.", "r²SCAN+rVV10": 17.25, "r²SCAN": 17.14, "PBEsol": 15.82, "LDA": 16.05, "HSE06": 17.31}], "agreement": {"margin": 0.1, "all methods": {"on_each_member's_sign": {"agree": 3, "disagree": 0}, "on_each_pair's_order": {"agree": 3, "disagree": 0}}, "r²SCAN against r²SCAN+rVV10": {"on_each_member's_sign": {"agree": 3, "disagree": 0}, "on_each_pair's_order": {"agree": 3, "disagree": 0}, "mean_difference": -0.0967, "mean_absolute_difference_as_percent_of_the_mean_size": 0.6, "mean_absolute_difference_in_changes_between_members_as_percent_of_their_mean_size": 4.3}, "PBEsol against r²SCAN+rVV10": {"on_each_member's_sign": {"agree": 3, "disagree": 0}, "on_each_pair's_order": {"agree": 3, "disagree": 0}, "mean_difference": -1.41, "mean_absolute_difference_as_percent_of_the_mean_size": 8.3, "mean_absolute_difference_in_changes_between_members_as_percent_of_their_mean_size": 8.2}, "LDA against r²SCAN+rVV10": {"on_each_member's_sign": {"agree": 3, "disagree": 0}, "on_each_pair's_order": {"agree": 3, "disagree": 0}, "mean_difference": -1.19, "mean_absolute_difference_as_percent_of_the_mean_size": 7.0, "mean_absolute_difference_in_changes_between_members_as_percent_of_their_mean_size": 11.6}, "HSE06 against r²SCAN+rVV10": {"on_each_member's_sign": {"agree": 3, "disagree": 0}, "on_each_pair's_order": {"agree": 3, "disagree": 0}, "mean_difference": 0.0933, "mean_absolute_difference_as_percent_of_the_mean_size": 0.6, "mean_absolute_difference_in_changes_between_members_as_percent_of_their_mean_size": 2.7}}}, {"quantity": "the barrier to uniform reversal with the lattice held, in meV per cell", "methods_and_checks": ["Plane-wave PAW DFT in VASP, for free-standing layers with static nuclei, each in its method's own structure. Any values in HSE06 or the RPA are instead single points on the r²SCAN+rVV10 structures. Each layer's type of structure is assumed, and it may never have been made in that form. The cell is hexagonal, with 5 atoms. In the polar form the planes are stacked as AbBcA from the bottom, so that the lower metal is fourfold and the upper one sixfold, and reversal swaps those. The polar shift is the middle anion's height over the metals' mean. A metal counts as sixfold if its second distance to that anion is under 1.38 times its first, unless both metals' are over 1.3 times and they have slid over 0.3 of the lattice constant from the stacking AbCaB. The barrier is the top of the path over the polar form, with that form's lattice held. Polarisations, energies and gaps weren't checked against measurements. r²SCAN+rVV10's polar displacements are 21% off those measured in bulk crystals."], "members": [{"member": "Al₂SSe₂ (Se–Al–S–Al–Se from the bottom)", "r²SCAN+rVV10": 217.88, "r²SCAN": 204.21, "PBEsol": 130.19, "LDA": 122.72, "HSE06": 213.02}, {"member": "Al₂Se₂Te (Se–Al–Te–Al–Se from the bottom)", "note": "In r²SCAN+rVV10, r²SCAN, PBEsol and LDA another form lies lower. In PBEsol and LDA its path has a deeper well, and so a climb that is greater than the barrier. In r²SCAN+rVV10, r²SCAN, PBEsol and LDA its energies are single points with 18×18 k-points, which is finer than in most cases. Its own record lists a doubt.", "r²SCAN+rVV10": 66.76, "r²SCAN": 80.38, "PBEsol": 29.17, "LDA": 29.49, "HSE06": 58.91}, {"member": "Al₂Se₃", "note": "In PBEsol and LDA another form lies lower.", "r²SCAN+rVV10": 144.93, "r²SCAN": 173.68, "PBEsol": 67.32, "LDA": 66.63, "HSE06": 139.08}], "agreement": {"margin": 0.5, "all methods": {"on_each_member's_sign": {"agree": 3, "disagree": 0}, "on_each_pair's_order": {"agree": 3, "disagree": 0}}, "r²SCAN against r²SCAN+rVV10": {"on_each_member's_sign": {"agree": 3, "disagree": 0}, "on_each_pair's_order": {"agree": 3, "disagree": 0}, "mean_difference": 9.57, "mean_absolute_difference_as_percent_of_the_mean_size": 13.0, "mean_absolute_difference_in_changes_between_members_as_percent_of_their_mean_size": 28.1}, "PBEsol against r²SCAN+rVV10": {"on_each_member's_sign": {"agree": 3, "disagree": 0}, "on_each_pair's_order": {"agree": 3, "disagree": 0}, "mean_difference": -67.6, "mean_absolute_difference_as_percent_of_the_mean_size": 47.2, "mean_absolute_difference_in_changes_between_members_as_percent_of_their_mean_size": 33.2}, "LDA against r²SCAN+rVV10": {"on_each_member's_sign": {"agree": 3, "disagree": 0}, "on_each_pair's_order": {"agree": 3, "disagree": 0}, "mean_difference": -70.2, "mean_absolute_difference_as_percent_of_the_mean_size": 49.1, "mean_absolute_difference_in_changes_between_members_as_percent_of_their_mean_size": 38.3}, "HSE06 against r²SCAN+rVV10": {"on_each_member's_sign": {"agree": 3, "disagree": 0}, "on_each_pair's_order": {"agree": 3, "disagree": 0}, "mean_difference": -6.19, "mean_absolute_difference_as_percent_of_the_mean_size": 4.3, "mean_absolute_difference_in_changes_between_members_as_percent_of_their_mean_size": 2.0}}}, {"quantity": "the energy with sixfold metals and the middle anion centred (AbCaB) over the polar form's, on that form's lattice, in meV per cell", "methods_and_checks": ["Plane-wave PAW DFT in VASP, for free-standing layers with static nuclei, each in its method's own structure. Any values in HSE06 or the RPA are instead single points on the r²SCAN+rVV10 structures. Each layer's type of structure is assumed, and it may never have been made in that form. The cell is hexagonal, with 5 atoms. In the polar form the planes are stacked as AbBcA from the bottom, so that the lower metal is fourfold and the upper one sixfold, and reversal swaps those. The polar shift is the middle anion's height over the metals' mean. A metal counts as sixfold if its second distance to that anion is under 1.38 times its first, unless both metals' are over 1.3 times and they have slid over 0.3 of the lattice constant from the stacking AbCaB. The barrier is the top of the path over the polar form, with that form's lattice held. Polarisations, energies and gaps weren't checked against measurements. r²SCAN+rVV10's polar displacements are 21% off those measured in bulk crystals."], "members": [{"member": "Al₂SSe₂ (Se–Al–S–Al–Se from the bottom)", "r²SCAN+rVV10": 458.91, "r²SCAN": 506.37, "PBEsol": 283.53, "LDA": 272.79, "HSE06": 467.1}, {"member": "Al₂Se₂Te (Se–Al–Te–Al–Se from the bottom)", "note": "In r²SCAN+rVV10, r²SCAN, PBEsol and LDA another form lies lower. In PBEsol and LDA its path has a deeper well, and so a climb that is greater than the barrier. In r²SCAN+rVV10, r²SCAN, PBEsol and LDA its energies are single points with 18×18 k-points, which is finer than in most cases. Its own record lists a doubt.", "r²SCAN+rVV10": 88.32, "r²SCAN": 130.44, "PBEsol": -70.63, "LDA": -71.3, "HSE06": 113.57}, {"member": "Al₂Se₃", "note": "In PBEsol and LDA another form lies lower.", "r²SCAN+rVV10": 288.39, "r²SCAN": 333.39, "PBEsol": 119.89, "LDA": 114.41, "HSE06": 295.13}], "agreement": {"margin": 0.5, "all methods": {"on_each_member's_sign": {"agree": 2, "disagree": 1}, "on_each_pair's_order": {"agree": 3, "disagree": 0}}, "r²SCAN against r²SCAN+rVV10": {"on_each_member's_sign": {"agree": 3, "disagree": 0}, "on_each_pair's_order": {"agree": 3, "disagree": 0}, "mean_difference": 44.9, "mean_absolute_difference_as_percent_of_the_mean_size": 16.1, "mean_absolute_difference_in_changes_between_members_as_percent_of_their_mean_size": 1.4}, "PBEsol against r²SCAN+rVV10": {"on_each_member's_sign": {"agree": 2, "disagree": 1}, "on_each_pair's_order": {"agree": 3, "disagree": 0}, "mean_difference": -168.0, "mean_absolute_difference_as_percent_of_the_mean_size": 60.2, "mean_absolute_difference_in_changes_between_members_as_percent_of_their_mean_size": 4.4}, "LDA against r²SCAN+rVV10": {"on_each_member's_sign": {"agree": 2, "disagree": 1}, "on_each_pair's_order": {"agree": 3, "disagree": 0}, "mean_difference": -173.0, "mean_absolute_difference_as_percent_of_the_mean_size": 62.2, "mean_absolute_difference_in_changes_between_members_as_percent_of_their_mean_size": 7.2}, "HSE06 against r²SCAN+rVV10": {"on_each_member's_sign": {"agree": 3, "disagree": 0}, "on_each_pair's_order": {"agree": 3, "disagree": 0}, "mean_difference": 13.4, "mean_absolute_difference_as_percent_of_the_mean_size": 4.8, "mean_absolute_difference_in_changes_between_members_as_percent_of_their_mean_size": 5.0}}}, {"quantity": "the polar shift, in Å", "methods_and_checks": ["Plane-wave PAW DFT in VASP, for free-standing layers with static nuclei, each in its method's own structure. Any values in HSE06 or the RPA are instead single points on the r²SCAN+rVV10 structures. Each layer's type of structure is assumed, and it may never have been made in that form. The cell is hexagonal, with 5 atoms. In the polar form the planes are stacked as AbBcA from the bottom, so that the lower metal is fourfold and the upper one sixfold, and reversal swaps those. The polar shift is the middle anion's height over the metals' mean. A metal counts as sixfold if its second distance to that anion is under 1.38 times its first, unless both metals' are over 1.3 times and they have slid over 0.3 of the lattice constant from the stacking AbCaB. The barrier is the top of the path over the polar form, with that form's lattice held. Polarisations, energies and gaps weren't checked against measurements. r²SCAN+rVV10's polar displacements are 21% off those measured in bulk crystals."], "members": [{"member": "Al₂SSe₂ (Se–Al–S–Al–Se from the bottom)", "r²SCAN+rVV10": 0.341, "r²SCAN": 0.341, "PBEsol": 0.361, "LDA": 0.361}, {"member": "Al₂Se₂Te (Se–Al–Te–Al–Se from the bottom)", "note": "In r²SCAN+rVV10, r²SCAN, PBEsol and LDA another form lies lower. In PBEsol and LDA its path has a deeper well, and so a climb that is greater than the barrier. In r²SCAN+rVV10, r²SCAN, PBEsol and LDA its energies are single points with 18×18 k-points, which is finer than in most cases. Its own record lists a doubt.", "r²SCAN+rVV10": 0.376, "r²SCAN": 0.378, "PBEsol": 0.392, "LDA": 0.388}, {"member": "Al₂Se₃", "note": "In PBEsol and LDA another form lies lower.", "r²SCAN+rVV10": 0.357, "r²SCAN": 0.356, "PBEsol": 0.376, "LDA": 0.374}], "agreement": {"margin": 0.01, "all methods": {"on_each_member's_sign": {"agree": 3, "disagree": 0}, "on_each_pair's_order": {"agree": 3, "disagree": 0}}, "r²SCAN against r²SCAN+rVV10": {"on_each_member's_sign": {"agree": 3, "disagree": 0}, "on_each_pair's_order": {"agree": 3, "disagree": 0}, "mean_difference": 0.000333, "mean_absolute_difference_as_percent_of_the_mean_size": 0.3, "mean_absolute_difference_in_changes_between_members_as_percent_of_their_mean_size": 8.6}, "PBEsol against r²SCAN+rVV10": {"on_each_member's_sign": {"agree": 3, "disagree": 0}, "on_each_pair's_order": {"agree": 3, "disagree": 0}, "mean_difference": 0.0183, "mean_absolute_difference_as_percent_of_the_mean_size": 5.1, "mean_absolute_difference_in_changes_between_members_as_percent_of_their_mean_size": 11.4}, "LDA against r²SCAN+rVV10": {"on_each_member's_sign": {"agree": 3, "disagree": 0}, "on_each_pair's_order": {"agree": 3, "disagree": 0}, "mean_difference": 0.0163, "mean_absolute_difference_as_percent_of_the_mean_size": 4.6, "mean_absolute_difference_in_changes_between_members_as_percent_of_their_mean_size": 22.9}}}, {"quantity": "the gap, in eV", "methods_and_checks": ["Plane-wave PAW DFT in VASP, for free-standing layers with static nuclei, each in its method's own structure. Any values in HSE06 or the RPA are instead single points on the r²SCAN+rVV10 structures. Each layer's type of structure is assumed, and it may never have been made in that form. The cell is hexagonal, with 5 atoms. In the polar form the planes are stacked as AbBcA from the bottom, so that the lower metal is fourfold and the upper one sixfold, and reversal swaps those. The polar shift is the middle anion's height over the metals' mean. A metal counts as sixfold if its second distance to that anion is under 1.38 times its first, unless both metals' are over 1.3 times and they have slid over 0.3 of the lattice constant from the stacking AbCaB. The barrier is the top of the path over the polar form, with that form's lattice held. Polarisations, energies and gaps weren't checked against measurements. r²SCAN+rVV10's polar displacements are 21% off those measured in bulk crystals."], "members": [{"member": "Al₂SSe₂ (Se–Al–S–Al–Se from the bottom)", "r²SCAN+rVV10": 2.048, "r²SCAN": 2.113, "PBEsol": 1.547, "PBEsol with spin–orbit coupling": 1.42, "LDA": 1.492, "HSE06": 2.431}, {"member": "Al₂Se₂Te (Se–Al–Te–Al–Se from the bottom)", "note": "In r²SCAN+rVV10, r²SCAN, PBEsol and LDA another form lies lower. In PBEsol and LDA its path has a deeper well, and so a climb that is greater than the barrier. In r²SCAN+rVV10, r²SCAN, PBEsol and LDA its energies are single points with 18×18 k-points, which is finer than in most cases. Its own record lists a doubt.", "r²SCAN+rVV10": 0.787, "r²SCAN": 0.834, "PBEsol": 0.475, "PBEsol with spin–orbit coupling": 0.204, "LDA": 0.423, "HSE06": 1.088}, {"member": "Al₂Se₃", "note": "In PBEsol and LDA another form lies lower.", "r²SCAN+rVV10": 2.016, "r²SCAN": 2.057, "PBEsol": 1.553, "PBEsol with spin–orbit coupling": 1.489, "LDA": 1.51, "HSE06": 2.385}], "agreement": {"margin": 0.02, "all methods": {"on_each_member's_sign": {"agree": 3, "disagree": 0}, "on_each_pair's_order": {"agree": 2, "disagree": 1}}, "r²SCAN against r²SCAN+rVV10": {"on_each_member's_sign": {"agree": 3, "disagree": 0}, "on_each_pair's_order": {"agree": 3, "disagree": 0}, "mean_difference": 0.051, "mean_absolute_difference_as_percent_of_the_mean_size": 3.2, "mean_absolute_difference_in_changes_between_members_as_percent_of_their_mean_size": 1.9}, "PBEsol against r²SCAN+rVV10": {"on_each_member's_sign": {"agree": 3, "disagree": 0}, "on_each_pair's_order": {"agree": 2, "disagree": 0, "too_close_to_tell": 1}, "mean_difference": -0.425, "mean_absolute_difference_as_percent_of_the_mean_size": 26.3, "mean_absolute_difference_in_changes_between_members_as_percent_of_their_mean_size": 15.0}, "PBEsol with spin–orbit coupling against r²SCAN+rVV10": {"on_each_member's_sign": {"agree": 3, "disagree": 0}, "on_each_pair's_order": {"agree": 2, "disagree": 1}, "mean_difference": -0.579, "mean_absolute_difference_as_percent_of_the_mean_size": 35.8, "mean_absolute_difference_in_changes_between_members_as_percent_of_their_mean_size": 8.0}, "LDA against r²SCAN+rVV10": {"on_each_member's_sign": {"agree": 3, "disagree": 0}, "on_each_pair's_order": {"agree": 2, "disagree": 0, "too_close_to_tell": 1}, "mean_difference": -0.475, "mean_absolute_difference_as_percent_of_the_mean_size": 29.4, "mean_absolute_difference_in_changes_between_members_as_percent_of_their_mean_size": 15.2}, "HSE06 against r²SCAN+rVV10": {"on_each_member's_sign": {"agree": 3, "disagree": 0}, "on_each_pair's_order": {"agree": 3, "disagree": 0}, "mean_difference": 0.351, "mean_absolute_difference_as_percent_of_the_mean_size": 21.7, "mean_absolute_difference_in_changes_between_members_as_percent_of_their_mean_size": 6.5}}}]}